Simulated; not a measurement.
{"material": "Pnnm CrB₄(001) on P-3m1 ZrTe₂(0001)", "family": "joints between two conductors", "design": {"substrate": "ZrTe2", "film": "CrB4", "fit": 1}, "method": "One abrupt interface between two stoichiometric slabs in vacuum, at 0 K, with the film strained to the substrate. Indices are on the axes of each space group's standard setting. Each crystal was relaxed beforehand in r²SCAN+rVV10 in VASP. The learned potential PET-MAD ranked its faces and endings, and with D3 chose the arrangement, and but for magnetic metals and some other magnets set the film's thinning and inner displacements and each slab's far face, which DFT holds as they are. r²SCAN+rVV10 in our DFT code (PAW, 480 eV, dipole correction) relaxed up to 6 Å on each side of the interface, and the same atoms of each slab alone, for up to three pairs of endings. The values are those of the pair with the highest work of separation less the cost of its two cuts, which is the potential's less what the bare slabs gain in DFT.", "check_against_measurements": {"summary": "The works were compared with published values for 30 pairs. The 6 pairs of solid elements, whose values rest on estimated surface energies, were 0.27 J/m² off (root mean square), but the 24 of a metal on a carbide, nitride or boride, mostly measured as liquid drops and then raised by 28% (the median by which the solid metals' calculated surface energies exceed their liquids' measured surface tensions), were 1.3 J/m² too high on average, and their differences hardly beat predicting none (1.15 against 1.26 J/m²). The work functions of 41 faces, nearly all of elements, were 0.31 eV off, and 0.11 eV too low on average. Works between other compounds, and the distance, are unchecked. About a fifth of the library was added after this comparison: most of its magnets, ordered alloys and semimetals, every crystal of over 24 atoms, and those with Pr, Nd or a noble gas.", "properties": {"work of separation": {"bar": "missed, with an error in a change of 1.18 J/m², against a bar of 0.45 and 1.44 for predicting no change", "least_change_taken_as_resolved": "1.45 J/m²"}, "contact potential": {"bar": "missed, with an error in a change of 0.41 eV, against a bar of 0.30 and 0.82 for predicting no change", "least_change_taken_as_resolved": "0.45 eV"}}}, "warnings": ["Nothing tests how far the two crystals would react in time, or whether this interface could be grown. Other faces, endings or oxygen contents can give very different values."], "caution": "Some of these results are doubtful; see the notes after them.", "substrate": {"formula": "ZrTe2", "space_group": "P-3m1", "lattice_lengths_A": [3.989, 3.989, 6.779], "face": "(0001)", "cells_in_the_ending": 1, "outer_planes_before_relaxing": "Te, Zr at 1.8 Å", "on_the_relaxed_bare_face": "each element's outermost atom lies at a depth of 0.0 Å for Te and 1.8 Å for Zr", "bare_work_function_eV": 5.01}, "film": {"formula": "CrB4", "space_group": "Pnnm", "lattice_lengths_A": [4.706, 5.452, 2.845], "face": "(001)", "cells_in_the_ending": 1, "outer_planes_before_relaxing": "CrB₄, CrB₄ at 1.4 Å, CrB₄ at 2.8 Å", "on_the_relaxed_bare_face": "each element's outermost atom lies at a depth of 0.0 Å for B and 0.1 Å for Cr", "note": "The lattice lengths are the unstrained crystal's, and the bare levels the strained film's.", "bare_work_function_eV": 5.01}, "fit": "4 cells of CrB₄(001) on 7 of ZrTe₂(0001), with [210] along [5-4-10], in 96.4 Å² and 182 atoms; the film is strained by −2.9% and −3.2% in the plane and +2.1% along its normal", "values": {"work_of_separation_J_per_m2": 0.94, "shortest_distance_across_A": 2.4, "contact_potential_eV": -0.0}, "standard_errors": {}, "definitions": {"work_of_separation_J_per_m2": "The energy to part the interface into two relaxed slabs, with the film still strained.", "shortest_distance_across_A": "The shortest distance between an atom of the substrate and one of the film.", "contact_potential_eV": "The film's work function less the substrate's, on the bare faces that join."}, "search": ["the learned potential PET-MAD, with D3's dispersion, relaxed 32 placings, and has a work of separation of 1.16 J/m² for this one", "ZrTe₂ ends, before relaxing and in one cell of its face, in Te, Zr at 1.8 Å", "CrB₄ ends, before relaxing and in one cell of its face, in CrB₄, CrB₄ at 1.4 Å, CrB₄ at 2.8 Å"], "other_endings": [], "bonding": "shortest distance across 2.40 Å (B–Te, the film's atom first); contacts within 1.17 times their covalent radii and 0.7 Å of both atoms' shortest: B–Te 3.1 per nm² at 2.40–2.55 Å, Cr–Te 4.1 per nm² at 2.58–3.08 Å", "structure": {"cell_A": [[-1.994, 10.362, 0.0], [-7.977, -6.908, 0.0], [0.0, 0.0, 34.56]], "symbols": "Te Zr Te Te Zr Te Te Zr Te Te Zr Te Te Zr Te Te Zr Te Te Zr Te Te Zr Te Te Zr Te Te Zr Te Te Zr Te Te Zr Te Te Zr Te Te Zr Te Cr B B B B Cr B B B B Cr B B B B Cr B B B B Cr B B B B Cr B B B B Cr B B B B Cr B B B B Cr B B B B Cr B B B B Cr B B B B Cr B B B B Cr B B B B Cr B B B B Cr B B B B Cr B B B B Cr B B B B Cr B B B B Cr B B B B Cr B B B B Cr B B B B Cr B B B B Cr B B B B Cr B B B B Cr B B B B Cr B B B B Cr B B B B Cr B B B B", "substrate_atoms": 42, "positions_from_the_learned_potential_A": [[-3.99, -2.31, 6.64], [-6.0, -3.47, 8.41], [-5.99, -1.16, 10.17], [-4.0, -2.27, 13.47], [-6.06, -3.52, 15.11], [-6.05, -1.25, 16.94], [-5.99, 1.15, 6.64], [-7.99, -0.02, 8.41], [-7.99, 2.3, 10.17], [-5.99, 1.16, 13.44], [-8.03, -0.06, 15.11], [-8.01, 2.16, 17.04], [-2.0, 1.15, 6.64], [-4.0, -0.02, 8.41], [-4.0, 2.3, 10.17], [-2.0, 1.11, 13.43], [-4.03, 0.06, 15.2], [-3.92, 2.43, 16.95], [-3.99, 4.6, 6.64], [-6.0, 3.44, 8.41], [-5.99, 5.75, 10.17], [-4.06, 4.63, 13.41], [-6.01, 3.44, 15.2], [-6.0, 5.8, 16.89], [-7.98, 4.6, 6.64], [-2.01, 10.35, 8.41], [-7.99, -4.61, 10.17], [-7.99, 4.54, 13.41], [-9.96, 3.46, 15.23], [-8.04, -4.58, 16.94], [-7.98, -2.31, 6.64], [-2.01, 3.44, 8.41], [-2.01, 5.75, 10.17], [-7.96, -2.3, 13.3], [-1.96, 3.5, 15.04], [-1.99, 5.75, 16.93], [-2.0, 8.05, 6.64], [-4.0, 6.89, 8.41], [-2.01, -1.16, 10.17], [-2.0, 8.1, 13.4], [-3.94, 6.95, 15.14], [-2.02, -1.08, 17.02], [-5.97, 5.81, 27.88], [-5.87, 0.69, 27.84], [-7.06, 4.01, 27.85], [-4.92, 2.01, 27.92], [-8.02, 2.69, 27.91], [-6.47, 2.35, 26.55], [-8.4, 1.61, 26.61], [-4.53, 3.09, 26.61], [-5.89, 4.26, 26.57], [-7.04, 0.44, 26.57], [-5.97, 5.81, 25.13], [-5.96, 0.73, 25.13], [-6.97, 3.97, 25.13], [-4.94, 2.07, 25.13], [-7.99, 2.63, 25.13], [-6.47, 2.35, 23.69], [-8.42, 1.62, 23.69], [-4.51, 3.08, 23.69], [-5.9, 4.25, 23.69], [-7.03, 0.45, 23.69], [-5.97, 5.81, 22.3], [-5.97, 0.73, 22.26], [-6.98, 3.98, 22.26], [-4.94, 2.06, 22.26], [-8.01, 2.63, 22.25], [-6.47, 2.36, 20.86], [-8.42, 1.64, 20.74], [-4.52, 3.09, 20.79], [-5.9, 4.27, 20.82], [-7.05, 0.44, 20.8], [-5.97, 5.81, 19.45], [-5.89, 0.71, 19.56], [-7.04, 4.02, 19.55], [-4.93, 2.0, 19.53], [-7.98, 2.69, 19.38], [-1.98, 9.26, 27.88], [-1.88, 4.15, 27.84], [-3.07, 7.46, 27.85], [-8.9, -1.45, 27.92], [-4.03, 6.15, 27.91], [-2.48, 5.8, 26.55], [-4.42, 5.06, 26.61], [-8.52, -0.36, 26.61], [-1.9, 7.71, 26.57], [-3.05, 3.9, 26.57], [-1.98, 9.26, 25.13], [-1.98, 4.18, 25.13], [-2.98, 7.43, 25.13], [-8.93, -1.38, 25.13], [-4.0, 6.08, 25.13], [-2.48, 5.81, 23.69], [-4.43, 5.08, 23.69], [-8.5, -0.38, 23.69], [-1.92, 7.7, 23.69], [-3.04, 3.91, 23.69], [-1.98, 9.26, 22.25], [-1.97, 4.18, 22.26], [-2.98, 7.44, 22.25], [-8.93, -1.38, 22.25], [-4.01, 6.09, 22.26], [-2.48, 5.81, 20.85], [-4.43, 5.06, 20.79], [-8.51, -0.37, 20.74], [-1.9, 7.73, 20.77], [-3.04, 3.89, 20.79], [-1.98, 9.27, 19.33], [-1.9, 4.14, 19.52], [-3.06, 7.45, 19.54], [-8.91, -1.42, 19.35], [-4.03, 6.14, 19.49], [-2.98, 2.35, 27.88], [-4.88, 7.6, 27.84], [-4.07, 0.55, 27.85], [-1.92, -1.45, 27.92], [-5.03, -0.76, 27.91], [-3.48, -1.1, 26.55], [-5.41, -1.85, 26.61], [-1.54, -0.36, 26.61], [-2.9, 0.8, 26.57], [-4.05, -3.01, 26.57], [-2.98, 2.35, 25.13], [-4.97, 7.64, 25.13], [-3.98, 0.52, 25.13], [-1.95, -1.38, 25.13], [-5.0, -0.83, 25.13], [-3.48, -1.1, 23.69], [-5.43, -1.83, 23.69], [-1.52, -0.38, 23.69], [-2.91, 0.8, 23.69], [-4.04, -3.0, 23.69], [-2.98, 2.35, 22.27], [-4.96, 7.63, 22.26], [-3.97, 0.52, 22.26], [-1.94, -1.39, 22.25], [-5.01, -0.82, 22.26], [-3.47, -1.11, 20.86], [-5.43, -1.84, 20.79], [-1.53, -0.38, 20.74], [-2.89, 0.81, 20.8], [-4.05, -3.02, 20.82], [-3.0, 2.35, 19.43], [-4.9, 7.59, 19.56], [-4.05, 0.54, 19.57], [-1.96, -1.44, 19.38], [-5.02, -0.75, 19.53], [-6.97, -1.1, 27.88], [-8.86, 4.15, 27.84], [-8.06, -2.9, 27.85], [-5.91, -4.9, 27.92], [-1.04, 2.69, 27.91], [-7.46, -4.56, 26.55], [-1.43, 1.61, 26.61], [-5.53, -3.81, 26.61], [-6.89, -2.65, 26.57], [-8.04, -6.46, 26.57], [-6.97, -1.1, 25.13], [-8.96, 4.18, 25.13], [-7.97, -2.93, 25.13], [-5.94, -4.83, 25.13], [-1.01, 2.63, 25.13], [-7.47, -4.56, 23.69], [-1.44, 1.62, 23.69], [-5.51, -3.83, 23.69], [-6.9, -2.66, 23.69], [-8.02, -6.46, 23.69], [-6.97, -1.1, 22.28], [-8.96, 4.18, 22.25], [-7.97, -2.93, 22.25], [-5.94, -4.84, 22.25], [-1.02, 2.63, 22.24], [-7.47, -4.56, 20.84], [-1.43, 1.62, 20.73], [-5.52, -3.82, 20.79], [-6.9, -2.64, 20.8], [-8.04, -6.48, 20.76], [-6.95, -1.1, 19.43], [-8.87, 4.17, 19.54], [-8.04, -2.89, 19.52], [-5.91, -4.89, 19.5], [-1.02, 2.68, 19.32]], "relaxed_positions_A": [[-3.99, -2.31, 6.64], [-6.0, -3.47, 8.41], [-5.99, -1.16, 10.17], [-4.04, -2.32, 13.45], [-6.06, -3.57, 15.1], [-5.98, -1.32, 16.96], [-5.99, 1.15, 6.64], [-7.99, -0.02, 8.41], [-7.99, 2.3, 10.17], [-5.99, 1.13, 13.42], [-7.97, -0.1, 15.11], [-8.05, 2.16, 16.98], [-2.0, 1.15, 6.64], [-4.0, -0.02, 8.41], [-4.0, 2.3, 10.17], [-2.05, 1.11, 13.36], [-4.02, 0.02, 15.19], [-3.92, 2.4, 16.94], [-3.99, 4.6, 6.64], [-6.0, 3.44, 8.41], [-5.99, 5.75, 10.17], [-4.08, 4.59, 13.35], [-6.02, 3.41, 15.17], [-5.95, 5.73, 16.88], [-7.98, 4.6, 6.64], [-2.01, 10.35, 8.41], [-7.99, -4.61, 10.17], [-7.99, 4.52, 13.39], [-10.04, 3.48, 15.15], [-8.11, -4.62, 16.91], [-7.98, -2.31, 6.64], [-2.01, 3.44, 8.41], [-2.01, 5.75, 10.17], [-7.95, -2.33, 13.29], [-1.98, 3.5, 14.99], [-1.99, 5.71, 16.86], [-2.0, 8.05, 6.64], [-4.0, 6.89, 8.41], [-2.01, -1.16, 10.17], [-1.96, 8.06, 13.39], [-3.95, 6.91, 15.09], [-2.02, -1.14, 16.95], [-5.97, 5.82, 27.86], [-5.87, 0.71, 27.82], [-7.06, 4.02, 27.83], [-4.91, 2.02, 27.89], [-8.02, 2.71, 27.89], [-6.46, 2.37, 26.52], [-8.4, 1.62, 26.59], [-4.53, 3.11, 26.59], [-5.89, 4.27, 26.55], [-7.04, 0.46, 26.55], [-5.97, 5.82, 25.11], [-5.96, 0.74, 25.1], [-6.97, 3.99, 25.1], [-4.94, 2.09, 25.1], [-7.99, 2.64, 25.1], [-6.46, 2.37, 23.66], [-8.42, 1.64, 23.66], [-4.51, 3.09, 23.66], [-5.9, 4.27, 23.66], [-7.02, 0.47, 23.66], [-5.97, 5.82, 22.25], [-5.97, 0.74, 22.24], [-6.97, 3.99, 22.24], [-4.93, 2.09, 22.23], [-8.0, 2.65, 22.22], [-6.46, 2.37, 20.78], [-8.42, 1.63, 20.71], [-4.51, 3.13, 20.77], [-5.88, 4.28, 20.8], [-7.05, 0.46, 20.79], [-5.95, 5.83, 19.46], [-5.86, 0.71, 19.56], [-7.07, 4.04, 19.56], [-4.92, 2.04, 19.45], [-7.99, 2.7, 19.34], [-1.98, 9.28, 27.86], [-1.88, 4.16, 27.82], [-3.07, 7.48, 27.83], [-8.9, -1.43, 27.89], [-4.03, 6.16, 27.89], [-2.48, 5.82, 26.52], [-4.41, 5.08, 26.59], [-8.52, -0.34, 26.59], [-1.9, 7.73, 26.55], [-3.05, 3.91, 26.55], [-1.98, 9.28, 25.11], [-1.97, 4.2, 25.1], [-2.98, 7.44, 25.1], [-8.93, -1.36, 25.1], [-4.0, 6.1, 25.1], [-2.48, 5.82, 23.66], [-4.43, 5.09, 23.66], [-8.5, -0.36, 23.66], [-1.91, 7.72, 23.66], [-3.04, 3.92, 23.66], [-1.98, 9.28, 22.22], [-1.96, 4.19, 22.23], [-2.98, 7.45, 22.23], [-8.92, -1.36, 22.22], [-4.01, 6.1, 22.23], [-2.48, 5.82, 20.79], [-4.42, 5.06, 20.77], [-8.51, -0.34, 20.72], [-1.9, 7.73, 20.77], [-3.04, 3.91, 20.79], [-1.97, 9.27, 19.4], [-1.89, 4.14, 19.51], [-3.07, 7.45, 19.52], [-8.9, -1.44, 19.35], [-4.02, 6.12, 19.42], [-2.98, 2.37, 27.86], [-4.87, 7.62, 27.82], [-4.07, 0.57, 27.83], [-1.92, -1.43, 27.89], [-5.03, -0.74, 27.89], [-3.47, -1.09, 26.52], [-5.41, -1.83, 26.59], [-1.54, -0.34, 26.59], [-2.9, 0.82, 26.55], [-4.05, -2.99, 26.55], [-2.97, 2.37, 25.11], [-4.96, 7.65, 25.1], [-3.98, 0.54, 25.1], [-1.95, -1.36, 25.1], [-5.0, -0.81, 25.1], [-3.47, -1.09, 23.66], [-5.43, -1.82, 23.66], [-1.52, -0.36, 23.66], [-2.91, 0.81, 23.66], [-4.03, -2.99, 23.66], [-2.97, 2.36, 22.24], [-4.96, 7.65, 22.24], [-3.97, 0.54, 22.24], [-1.94, -1.37, 22.21], [-5.01, -0.81, 22.23], [-3.48, -1.09, 20.78], [-5.43, -1.84, 20.76], [-1.52, -0.35, 20.71], [-2.88, 0.82, 20.79], [-4.05, -3.0, 20.8], [-2.99, 2.36, 19.45], [-4.87, 7.59, 19.55], [-4.08, 0.57, 19.57], [-1.94, -1.44, 19.32], [-5.02, -0.75, 19.45], [-6.96, -1.09, 27.86], [-8.86, 4.16, 27.82], [-8.05, -2.88, 27.83], [-5.91, -4.89, 27.89], [-1.04, 2.71, 27.89], [-7.46, -4.54, 26.52], [-1.42, 1.62, 26.59], [-5.53, -3.8, 26.59], [-6.89, -2.63, 26.55], [-8.04, -6.45, 26.55], [-6.96, -1.09, 25.11], [-8.95, 4.2, 25.1], [-7.96, -2.92, 25.1], [-5.94, -4.82, 25.1], [-1.01, 2.64, 25.1], [-7.46, -4.54, 23.66], [-1.44, 1.64, 23.66], [-5.51, -3.82, 23.66], [-6.9, -2.64, 23.66], [-8.02, -6.44, 23.66], [-6.96, -1.08, 22.24], [-8.95, 4.2, 22.23], [-7.97, -2.92, 22.23], [-5.93, -4.82, 22.23], [-1.01, 2.64, 22.21], [-7.46, -4.54, 20.78], [-1.42, 1.62, 20.69], [-5.51, -3.78, 20.76], [-6.9, -2.63, 20.78], [-8.04, -6.45, 20.76], [-6.95, -1.07, 19.43], [-8.84, 4.18, 19.52], [-8.06, -2.89, 19.51], [-5.9, -4.86, 19.44], [-1.03, 2.66, 19.26]], "largest_force_eV_per_A": 0.033}, "notes_on_the_results": {"warnings": ["ZrTe₂ has few states at its Fermi level, which its faces, strain or doping can therefore move, and it's calculated without spin–orbit coupling."]}, "run_times": ["structure search with the learned potential PET-MAD and D3 (182 atoms): 367 s on 16 vCPUs (AMD EPYC).", "r²SCAN+rVV10 relaxation of a slab in our DFT code, 3 runs (42 to 182 atoms): 17 to 680 s each on 16 vCPUs (AMD EPYC, Intel Xeon).", "r²SCAN+rVV10 single point of a slab in our DFT code (182 atoms): 544 s on 60 vCPUs (Intel Xeon).", "r²SCAN+rVV10 single point of a slab in our DFT code, 2 runs (42 to 140 atoms): 38 to 214 s each on 16 vCPUs (AMD EPYC, Intel Xeon)."]}